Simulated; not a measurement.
{"material": "P6₃/mmc VP(10-10) on R-3 Mo₃Te₄(10-11)", "family": "joints between two conductors", "design": {"substrate": "Mo3Te4", "film": "VP", "fit": 1}, "method": "One abrupt interface between two stoichiometric slabs in vacuum, at 0 K, with the film strained to the substrate. Indices are on the axes of each space group's standard setting. Each crystal was relaxed beforehand in r²SCAN+rVV10 in VASP. The learned potential PET-MAD ranked its faces and endings, and with D3 chose the arrangement, and but for magnetic metals and some other magnets set the film's thinning and inner displacements and each slab's far face, which DFT holds as they are. r²SCAN+rVV10 in our DFT code (PAW, 480 eV, dipole correction) relaxed up to 6 Å on each side of the interface, and the same atoms of each slab alone, for up to three pairs of endings. The values are those of the pair with the highest work of separation less the cost of its two cuts, which is the potential's less what the bare slabs gain in DFT.", "check_against_measurements": {"summary": "The works were compared with published values for 30 pairs. The 6 pairs of solid elements, whose values rest on estimated surface energies, were 0.27 J/m² off (root mean square), but the 24 of a metal on a carbide, nitride or boride, mostly measured as liquid drops and then raised by 28% (the median by which the solid metals' calculated surface energies exceed their liquids' measured surface tensions), were 1.3 J/m² too high on average, and their differences hardly beat predicting none (1.15 against 1.26 J/m²). The work functions of 41 faces, nearly all of elements, were 0.31 eV off, and 0.11 eV too low on average. Works between other compounds, and the distance, are unchecked. About a fifth of the library was added after this comparison: most of its magnets, ordered alloys and semimetals, every crystal of over 24 atoms, and those with Pr, Nd or a noble gas.", "properties": {"work of separation": {"bar": "missed, with an error in a change of 1.18 J/m², against a bar of 0.45 and 1.44 for predicting no change", "least_change_taken_as_resolved": "1.45 J/m²"}, "contact potential": {"bar": "missed, with an error in a change of 0.41 eV, against a bar of 0.30 and 0.82 for predicting no change", "least_change_taken_as_resolved": "0.45 eV"}}}, "warnings": ["Nothing tests how far the two crystals would react in time, or whether this interface could be grown. Other faces, endings or oxygen contents can give very different values."], "substrate": {"formula": "Mo3Te4", "space_group": "R-3", "lattice_lengths_A": [10.278, 10.278, 11.773], "face": "(10-11)", "cells_in_the_ending": 1, "outer_planes_before_relaxing": "Te, MoTe at 0.8 Å, Te at 1.0 Å, MoTe at 2.0 Å", "on_the_relaxed_bare_face": "each element's outermost atom lies at a depth of 0.0 Å for Te and 1.0 Å for Mo", "bare_work_function_eV": 5.08}, "film": {"formula": "VP", "space_group": "P6_3/mmc", "lattice_lengths_A": [3.137, 3.137, 6.195], "face": "(10-10)", "cells_in_the_ending": 1, "outer_planes_before_relaxing": "P, V₂ at 0.9 Å, P at 1.8 Å, P at 2.7 Å", "on_the_relaxed_bare_face": "each element's outermost atom lies at a depth of 0.0 Å for P and 1.0 Å for V", "note": "The lattice lengths are the unstrained crystal's, and the bare levels the strained film's.", "bare_work_function_eV": 4.86}, "fit": "5 cells of VP(10-10) on 2 of Mo₃Te₄(10-11), with [1-213] along [1-10-1], in 101.1 Å² and 156 atoms; the film is strained by +3.8% and +0.3% in the plane and −1.3% along its normal", "values": {"work_of_separation_J_per_m2": 1.0, "shortest_distance_across_A": 2.45, "contact_potential_eV": -0.21}, "standard_errors": {}, "definitions": {"work_of_separation_J_per_m2": "The energy to part the interface into two relaxed slabs, with the film still strained.", "shortest_distance_across_A": "The shortest distance between an atom of the substrate and one of the film.", "contact_potential_eV": "The film's work function less the substrate's, on the bare faces that join."}, "search": ["the learned potential PET-MAD, with D3's dispersion, relaxed 32 placings, and has a work of separation of 1.10 J/m² for this one", "Mo₃Te₄ ends, before relaxing and in one cell of its face, in Te, MoTe at 0.8 Å, Te at 1.0 Å, MoTe at 2.0 Å", "VP ends, before relaxing and in one cell of its face, in P, V₂ at 0.9 Å, P at 1.8 Å, P at 2.7 Å"], "other_endings": [], "bonding": "shortest distance across 2.45 Å (P–Mo, the film's atom first); contacts within 1.17 times their covalent radii and 0.7 Å of both atoms' shortest: P–Mo 2.0 per nm² at 2.45–2.52 Å, P–Te 2.0 per nm² at 2.55–2.79 Å, V–Te 6.9 per nm² at 2.74–3.21 Å", "structure": {"cell_A": [[7.114, 0.0, 0.0], [-0.62, 14.214, 0.0], [0.0, 0.0, 40.32]], "symbols": "Te Te Mo Te Te Mo Mo Mo Mo Te Te Mo Te Te Te Te Mo Te Te Mo Mo Mo Mo Te Te Mo Te Te Te Te Mo Te Te Mo Mo Mo Mo Te Te Mo Te Te Te Te Mo Te Te Mo Mo Mo Mo Te Te Mo Te Te P V V P P V V P P V V P P V V P P V V P P V V P P V V P P V V P P V V P P V V P P V V P P V V P P V V P P V V P P V V P P V V P P V V P P V V P P V V P P V V P P V V P P V V P P V V P P V V P P V V P", "substrate_atoms": 56, "positions_from_the_learned_potential_A": [[1.17, 3.73, 7.04], [4.83, 5.02, 7.72], [3.48, 2.69, 8.05], [2.12, 0.28, 8.01], [5.71, 1.33, 8.88], [2.5, 4.84, 9.2], [1.14, 2.5, 9.49], [4.73, 3.69, 10.11], [3.35, 1.3, 10.36], [0.18, 4.85, 10.66], [3.73, 5.87, 11.5], [2.41, 3.47, 11.61], [1.06, 1.1, 11.83], [4.81, 2.34, 12.49], [1.37, 4.12, 14.16], [5.19, 5.4, 14.63], [3.87, 2.97, 15.02], [2.57, 0.57, 15.21], [6.21, 1.63, 15.84], [2.97, 5.15, 16.22], [1.66, 2.78, 16.57], [5.3, 4.03, 16.94], [3.95, 1.6, 17.4], [0.8, 5.08, 17.86], [4.49, 6.25, 18.41], [3.18, 3.83, 18.62], [1.8, 1.51, 19.17], [5.8, 2.7, 19.17], [0.86, 10.84, 7.04], [4.52, 12.13, 7.72], [3.17, 9.8, 8.05], [1.81, 7.39, 8.01], [5.4, 8.44, 8.88], [2.19, 11.94, 9.2], [0.83, 9.61, 9.49], [4.42, 10.8, 10.11], [3.04, 8.41, 10.36], [-0.14, 11.95, 10.66], [3.42, 12.98, 11.5], [2.1, 10.58, 11.61], [0.75, 8.21, 11.83], [4.5, 9.44, 12.49], [1.06, 11.23, 14.16], [4.76, 12.44, 14.88], [3.39, 10.09, 15.07], [2.09, 7.69, 15.12], [5.65, 8.79, 15.9], [2.43, 12.23, 16.37], [1.07, 9.88, 16.51], [4.63, 11.08, 17.23], [3.35, 8.68, 17.38], [0.07, 12.23, 17.86], [3.69, 13.19, 18.81], [2.25, 10.75, 18.72], [0.93, 8.23, 18.64], [4.69, 9.71, 19.56], [5.26, 8.52, 33.28], [4.75, 6.44, 32.25], [0.21, 7.75, 32.25], [0.93, 9.94, 31.62], [6.04, 7.09, 30.49], [3.85, 7.79, 29.69], [6.68, 9.24, 29.69], [0.16, 11.36, 28.82], [5.26, 8.51, 27.91], [4.64, 6.38, 27.03], [0.31, 7.8, 27.03], [0.93, 9.94, 26.15], [6.04, 7.1, 25.24], [3.9, 7.81, 24.37], [6.67, 9.22, 24.36], [0.19, 11.36, 23.54], [5.32, 8.49, 22.53], [4.56, 6.37, 21.8], [0.43, 7.86, 21.76], [1.02, 10.03, 20.81], [3.72, 11.36, 33.28], [3.2, 9.28, 32.25], [5.78, 10.59, 32.25], [6.5, 12.78, 31.62], [4.49, 9.94, 30.49], [2.3, 10.63, 29.69], [5.13, 12.08, 29.69], [5.73, 14.2, 28.82], [3.71, 11.36, 27.91], [3.1, 9.22, 27.03], [5.88, 10.65, 27.03], [6.5, 12.78, 26.15], [4.5, 9.93, 25.23], [2.36, 10.64, 24.37], [5.11, 12.06, 24.37], [5.73, 14.17, 23.5], [3.74, 11.35, 22.53], [3.11, 9.2, 21.78], [5.96, 10.67, 21.79], [-0.51, 12.73, 20.78], [2.17, 14.2, 33.28], [1.66, 12.12, 32.25], [4.23, 13.44, 32.25], [5.57, 1.41, 31.62], [2.94, 12.78, 30.49], [0.75, 13.48, 29.69], [4.21, 0.71, 29.69], [4.8, 2.83, 28.82], [2.17, 14.2, 27.91], [1.55, 12.07, 27.03], [4.33, 13.49, 27.03], [5.57, 1.41, 26.15], [2.95, 12.77, 25.23], [0.8, 13.5, 24.36], [4.17, 0.68, 24.38], [4.75, 2.83, 23.57], [2.21, 14.18, 22.5], [1.54, 12.07, 21.82], [4.47, 13.39, 21.68], [5.52, 1.34, 21.26], [1.24, 2.83, 33.28], [0.73, 0.75, 32.25], [3.31, 2.07, 32.25], [4.03, 4.25, 31.62], [2.02, 1.41, 30.49], [6.94, 2.11, 29.69], [2.66, 3.55, 29.69], [3.25, 5.67, 28.82], [1.24, 2.83, 27.91], [0.62, 0.7, 27.03], [3.41, 2.12, 27.03], [4.03, 4.25, 26.15], [2.01, 1.41, 25.23], [6.95, 2.12, 24.37], [2.58, 3.54, 24.36], [3.22, 5.68, 23.54], [1.16, 2.87, 22.5], [0.64, 0.61, 21.77], [3.33, 2.2, 21.82], [3.92, 4.28, 20.91], [6.81, 5.67, 33.28], [6.3, 3.59, 32.25], [1.76, 4.91, 32.25], [2.48, 7.09, 31.62], [0.47, 4.25, 30.49], [5.39, 4.95, 29.69], [1.11, 6.4, 29.69], [1.71, 8.51, 28.82], [6.81, 5.67, 27.91], [6.19, 3.54, 27.03], [1.86, 4.96, 27.03], [2.48, 7.09, 26.15], [0.45, 4.26, 25.23], [5.41, 4.99, 24.35], [1.06, 6.38, 24.37], [1.73, 8.51, 23.53], [6.79, 5.71, 22.44], [6.03, 3.52, 21.82], [1.87, 5.04, 21.78], [2.5, 7.1, 20.9]], "relaxed_positions_A": [[1.17, 3.73, 7.04], [4.83, 5.02, 7.72], [3.48, 2.69, 8.05], [2.12, 0.28, 8.01], [5.71, 1.33, 8.88], [2.5, 4.84, 9.2], [1.14, 2.5, 9.49], [4.73, 3.69, 10.11], [3.35, 1.3, 10.36], [0.18, 4.85, 10.66], [3.73, 5.87, 11.5], [2.41, 3.47, 11.61], [1.06, 1.1, 11.83], [4.81, 2.34, 12.49], [1.37, 4.12, 14.16], [5.17, 5.42, 14.65], [3.85, 2.98, 15.05], [2.54, 0.57, 15.23], [6.18, 1.63, 15.86], [2.96, 5.16, 16.24], [1.66, 2.79, 16.58], [5.3, 4.05, 16.95], [3.9, 1.63, 17.42], [0.8, 5.11, 17.88], [4.49, 6.25, 18.41], [3.14, 3.85, 18.68], [1.75, 1.54, 19.23], [5.73, 2.73, 19.18], [0.86, 10.84, 7.04], [4.52, 12.13, 7.72], [3.17, 9.8, 8.05], [1.81, 7.39, 8.01], [5.4, 8.44, 8.88], [2.19, 11.94, 9.2], [0.83, 9.61, 9.49], [4.42, 10.8, 10.11], [3.04, 8.41, 10.36], [-0.14, 11.95, 10.66], [3.42, 12.98, 11.5], [2.1, 10.58, 11.61], [0.75, 8.21, 11.83], [4.5, 9.44, 12.49], [1.06, 11.23, 14.16], [4.73, 12.41, 14.89], [3.37, 10.06, 15.08], [2.06, 7.67, 15.11], [5.62, 8.77, 15.9], [2.41, 12.21, 16.38], [1.05, 9.84, 16.5], [4.62, 11.04, 17.24], [3.32, 8.67, 17.39], [0.06, 12.17, 17.8], [3.65, 13.17, 18.8], [2.23, 10.73, 18.75], [0.9, 8.23, 18.67], [4.69, 9.7, 19.58], [5.26, 8.52, 33.33], [4.74, 6.44, 32.31], [0.21, 7.75, 32.3], [0.93, 9.94, 31.68], [6.03, 7.1, 30.54], [3.84, 7.79, 29.75], [6.67, 9.24, 29.75], [0.15, 11.36, 28.88], [5.26, 8.52, 27.96], [4.64, 6.39, 27.09], [0.31, 7.81, 27.09], [0.93, 9.94, 26.21], [6.04, 7.1, 25.29], [3.89, 7.81, 24.43], [6.66, 9.23, 24.41], [0.19, 11.36, 23.58], [5.31, 8.49, 22.59], [4.58, 6.38, 21.85], [0.42, 7.83, 21.82], [1.02, 10.0, 20.83], [3.71, 11.36, 33.33], [3.2, 9.28, 32.31], [5.77, 10.6, 32.3], [6.49, 12.78, 31.68], [4.48, 9.94, 30.54], [2.29, 10.64, 29.75], [5.13, 12.08, 29.75], [5.72, 14.2, 28.88], [3.71, 11.36, 27.96], [3.09, 9.23, 27.09], [5.88, 10.65, 27.09], [6.49, 12.78, 26.21], [4.49, 9.94, 25.29], [2.35, 10.65, 24.41], [5.1, 12.07, 24.4], [5.73, 14.18, 23.59], [3.74, 11.35, 22.58], [3.11, 9.23, 21.78], [5.95, 10.66, 21.82], [-0.55, 12.74, 20.88], [2.16, 14.21, 33.33], [1.65, 12.13, 32.31], [4.23, 13.44, 32.3], [5.57, 1.41, 31.68], [2.94, 12.78, 30.54], [0.75, 13.48, 29.75], [4.2, 0.71, 29.75], [4.79, 2.83, 28.88], [2.16, 14.2, 27.96], [1.55, 12.07, 27.09], [4.33, 13.49, 27.09], [5.57, 1.41, 26.21], [2.95, 12.78, 25.29], [0.78, 13.5, 24.41], [4.16, 0.69, 24.41], [4.75, 2.85, 23.63], [2.18, 14.17, 22.56], [1.53, 12.05, 21.82], [4.46, 13.39, 21.73], [5.49, 1.36, 21.32], [1.24, 2.84, 33.33], [0.72, 0.75, 32.31], [3.3, 2.07, 32.3], [4.02, 4.26, 31.68], [2.01, 1.41, 30.54], [6.93, 2.11, 29.75], [2.65, 3.56, 29.75], [3.25, 5.68, 28.88], [1.24, 2.83, 27.96], [0.62, 0.7, 27.09], [3.4, 2.12, 27.09], [4.02, 4.25, 26.21], [2.0, 1.41, 25.29], [6.95, 2.12, 24.42], [2.59, 3.54, 24.41], [3.22, 5.69, 23.57], [1.15, 2.88, 22.57], [0.61, 0.65, 21.81], [3.3, 2.2, 21.9], [3.93, 4.27, 20.96], [6.8, 5.68, 33.33], [6.29, 3.6, 32.31], [1.75, 4.91, 32.3], [2.47, 7.1, 31.68], [0.46, 4.25, 30.54], [5.39, 4.95, 29.75], [1.11, 6.4, 29.75], [1.7, 8.52, 28.88], [6.8, 5.67, 27.96], [6.19, 3.54, 27.09], [1.86, 4.96, 27.09], [2.47, 7.1, 26.21], [0.45, 4.26, 25.29], [5.41, 4.99, 24.42], [1.06, 6.39, 24.43], [1.72, 8.51, 23.57], [6.79, 5.7, 22.55], [6.05, 3.54, 21.88], [1.86, 5.02, 21.81], [2.49, 7.11, 21.02]], "largest_force_eV_per_A": 0.054}, "run_times": ["structure search with the learned potential PET-MAD and D3 (156 atoms): 170 s on 16 vCPUs (Intel Xeon).", "r²SCAN+rVV10 relaxation of a slab in our DFT code, 3 runs (56 to 156 atoms): 124 to 830 s each on 16 vCPUs (Intel Xeon).", "r²SCAN+rVV10 single point of a slab in our DFT code, 3 runs (56 to 156 atoms): 77 to 529 s each on 16 vCPUs (Intel Xeon)."]}